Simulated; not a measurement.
{"formula": "Au4GaBi", "space_group": "C2/m", "property": "orbital make-up of the electronic states", "method": {"name": "r²SCAN, with Löwdin's projections of the states", "program": "our DFT code", "known_error": "In our tests on 61 crystals, our DFT code and VASP agreed within 0.05 eV on a centre and 1 point on a share nine times in ten, but another choice of orbitals often changes a share by 10 to 60% of itself, and typically moves a centre by 0.1 eV, or by 0.3 for an early metal's d and 0.7 for a metal's p."}, "notes": ["Our DFT code projects the states on free atoms' orbitals, made orthogonal by Löwdin's method, and our own script averages over energy, so counts and shares are approximate.", "A shell's centre is the mean energy of the middle 80% of its filled states, over all its element's atoms, and its marks are the means around their 10% and 90% points. Its count includes its share of the bonds, so a formally empty shell has one too.", "Energies are from the Fermi level, and states are counted down to −12 eV, or −17 for Ga 4s, Ga 4p, Bi 6s and Bi 6p. A shell may have gaps between its marks, so its centre is a mean and needn't be a level. Weight in a distant band can pull a mark far out, and the centre too.", "Densities of states are of both spins, and are converged to about 5%, except beside narrow peaks and in dips. Those at the Fermi level are averaged over about 0.1 eV, so beside a steep edge they take in its tail.", "The rest of the states lies in shells that aren't named, such as most elements' outer s, or in no orbital, as between the atoms. Most metals' empty p shells aren't projected on, so their neighbours' counts and shares take in part of that weight.", "These states are calculated without spin–orbit coupling, which would split Au 5d and Bi 6p."], "values": {"filled_shells": {"Au 5d": {"electrons_per_atom": 9.7, "centre_eV": -4.58, "lower_mark_eV": -6.2, "upper_mark_eV": -2.9}, "Ga 4s": {"electrons_per_atom": 1.3, "centre_eV": -7.21, "lower_mark_eV": -9.8, "upper_mark_eV": -1.5}, "Ga 4p": {"electrons_per_atom": 2.4, "centre_eV": -4.31, "lower_mark_eV": null, "upper_mark_eV": -0.7}, "Bi 6s": {"electrons_per_atom": 1.9, "centre_eV": -10.92, "lower_mark_eV": -12.1, "upper_mark_eV": -4.3}, "Bi 6p": {"electrons_per_atom": 3.1, "centre_eV": -3.16, "lower_mark_eV": -6.4, "upper_mark_eV": -0.6}}, "states_at_the_fermi_level_per_eV_per_atom": 0.3, "mean_states_per_eV_per_atom_in_ranges_from_the_fermi_level": {"−1.5 to 0 eV": 0.36, "−0.3 to 0 eV": 0.29, "0 to 0.3 eV": 0.31, "0 to 1.5 eV": 0.35}, "shares_at_the_fermi_level_percent": {"Bi 6p": 27, "Ga 4p": 19, "Au 5d": 18, "Ga 4s": 6, "Bi 6s": 1, "the rest": 29}, "states_at_the_fermi_level_per_eV_per_atom_of_its_element": {"Au 5d": 0.081, "Ga 4s": 0.11, "Ga 4p": 0.35, "Bi 6s": 0.02, "Bi 6p": 0.49}}, "structure": {"cell": {"a": 14.163, "b": 5.616, "c": 6.454, "beta": 95.93}, "sites": [["Au", "4g", 0, 0.2392, 0], ["Au", "4i", 0.2665, 0, 0.287], ["Au", "8j", 0.1091, 0.2454, 0.3971], ["Ga", "4i", 0.4485, 0, 0.2933], ["Bi", "4i", 0.1773, 0, 0.863]], "relaxed_in": "r²SCAN", "starting_structure": "a calculated one from the Alexandria database"}, "ground_state": {"method": "r²SCAN", "program": "our DFT code", "energy_above_hull_meV_per_atom": 76, "magnetic_order": "none"}, "notes_on_the_results": {"notes": ["Part of Ga 4p lies far down, among the s bands, which pull its lower mark down to −8.3 eV, so that isn't given as a value.", "Within 1.5 eV of the Fermi level the density of states, per eV and atom and averaged over about 0.1 eV, is highest (0.50) at −1.35 eV. Within 1.5 eV of the Fermi level it is lowest (0.28) at −0.15 eV."]}, "run_times": {"this_property": ["Our DFT code, r²SCAN single point with density of states (12 atoms, 294 k-points, 1,690-point k-mesh for the density of states): 2.4 min on 16 vCPUs (Intel Xeon)."]}}